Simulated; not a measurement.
{"formula": "CdF2", "space_group": "Fm-3m", "property": "relaxed structure and ground state", "method": {"name": "PBE+D3", "program": "dft", "in_general": "The crystal is relaxed with density functional theory in a plane-wave PAW code, using PBE+D3, with spin. That is PBE, a GGA functional, with the D3(BJ) correction for dispersion forces. DFT starts from a learned potential's guess (PET-MAD or PET-OMat) where that lies near the starting structure, and from the starting structure too where the guess goes far. A few collinear magnetic orders are tried wherever a moment survives, and the relaxation keeps the starting symmetry unless such an order lowers it. All this is at 0 K, for perfectly ordered crystals, without zero-point energy, spin–orbit coupling or a Hubbard U."}, "structure": {"cell": {"a": 5.445}, "sites": [["Cd", "4a", 0, 0, 0], ["F", "8c", 0.25, 0.25, 0.25]], "relaxed_in": "PBE+D3", "starting_structure": "a measured one from the Crystallography Open Database", "before_relaxation": {"space_group": "Fm-3m", "cell": {"a": 5.388}, "sites": [["Cd", "4a", 0, 0, 0], ["F", "8c", 0.25, 0.25, 0.25]]}}, "values": {"volume_Å3_per_atom": 13.45, "density_g_per_cm3": 6.19, "formation_energy_eV_per_atom": -2.189, "band_gap_eV": 2.99, "least_direct_gap_eV": 3.52, "magnetic_order": "none"}, "measured": ["Measured at an unlisted temperature: a = 5.388 Å (Wyckoff, Crystal Structures, volume 1, 1963; COD 9009006). The relaxed volume is 3.2% larger."], "notes_on_the_results": {"notes": ["Relaxed CdF₂: space group Fm-3m, 3 atoms in the primitive cell, 13.45 Å³ per atom, 6.19 g/cm³", "Neighbours: Cd has 8 F at 2.36 Å [CdF₈ cube]. F has 4 Cd at 2.36 Å. The shortest Cd–Cd distance is 3.85 Å.", "Formation energy: −2.189 eV per atom, from hcp Cd (space group P6_3/mmc) and F₂ molecules.", "Magnetism: no moments survive from a start with parallel spins.", "Band gap (PBE+D3): 2.99 eV, indirect, from W to Γ. The least direct gap is 3.52 eV, at Γ."]}, "run_times": {"this_calculation": ["PBE+D3 single point, 2 runs (3 atoms): 1 s (1,024 k-points) and 2 s (6×6×6 k-mesh, spin-polarised) on 4 vCPUs (Intel Xeon).", "PBE+D3 relaxation (3 atoms, 6×6×6 k-mesh, 4 steps): 2 s on 4 vCPUs (Intel Xeon).", "PBE+D3 single point with band energies, 2 runs (3 atoms, 6×6×6 k-mesh): 1 s (bands at 68 k-points) and 1 s (bands at 15 k-points) on 4 vCPUs (Intel Xeon).", "s-dftd3, D3 dispersion energies at several volumes (3 atoms): 1 s on 4 vCPUs (AMD EPYC).", "Together these used 32 vCPU-seconds."]}}